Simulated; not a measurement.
{"formula": "Nb2Se9", "space_group": "P-1", "property": "point defect", "of": {"defect": "Se vacancy", "site": ["Se", "2i", 0.2303, 0.4265, 0.0884]}, "method": {"name": "r²SCAN+rVV10 supercell at one k-point, searched from several starting structures in PBEsol, corrected for its size, and set against HSE06's band edges", "program": "VASP 6.6.1, with our DFT code for the band edges and the permittivity, our DFT code for the search for higher spins, and pydefect 0.10.1 for the correction", "known_error": "Seven anion vacancies' levels were 0.6 eV from measured ones on average; formation energies were 0.5 eV off for Schottky and Frenkel pairs, nearly all in halides, and a like calculation of neutral oxygen vacancies was 0.8 eV off."}, "caution": "Some of these results are doubtful; see the notes after them.", "values": {"host_band_gap_eV": 1.48, "stable_charges": null, "transition_levels": [{"charges": "+2/+1", "above_valence_band_eV": null, "below_conduction_band_eV": null}, {"charges": "+1/0", "above_valence_band_eV": 0.44, "below_conduction_band_eV": 1.04}, {"charges": "0/-2", "above_valence_band_eV": null, "below_conduction_band_eV": null}], "formation_energy_with_fermi_level_at_valence_band_top_eV": {"+2": null, "+1": 0.26, "0": 0.7, "-1": 1.76, "-2": null}, "formation_energy_with_fermi_level_in_mid_gap_eV": 0.7, "growth_for_these_energies": {"favours_the_defect": "most", "chemical_potentials_from_elements_at_0_K_eV": {"Se": -0.02}, "in_equilibrium_with": ["solid NbSe₃ from the Materials Project"]}, "opposite_growth": {"chemical_potentials_from_elements_at_0_K_eV": {"Se": 0.0}, "in_equilibrium_with": ["elemental Se"], "adds_to_formation_energy_eV": 0.02}, "unpaired_electrons": {"+2": null, "+1": 1, "0": 0, "-2": 0}}, "structure": {"cell": {"a": 8.213, "b": 8.351, "c": 8.464, "alpha": 98.83, "beta": 94.66, "gamma": 91.96}, "sites": [["Nb", "2i", 0.0838, 0.1375, 0.1023], ["Nb", "2i", 0.4109, 0.4022, 0.3626], ["Se", "2i", 0.0515, 0.5936, 0.7793], ["Se", "2i", 0.0759, 0.8405, 0.1747], ["Se", "2i", 0.1089, 0.2878, 0.4146], ["Se", "2i", 0.1666, 0.0258, 0.8104], ["Se", "2i", 0.2303, 0.4265, 0.0884], ["Se", "2i", 0.311, 0.6824, 0.5046], ["Se", "2i", 0.4046, 0.0954, 0.1913], ["Se", "2i", 0.4646, 0.3039, 0.6445], ["Se", "2i", 0.4734, 0.6889, 0.917]], "relaxed_in": "r²SCAN+rVV10", "starting_structure": "a calculated one from the Materials Project"}, "ground_state": {"method": "r²SCAN+rVV10", "program": "our DFT code", "energy_above_hull_meV_per_atom": 0, "magnetic_order": "none"}, "notes_on_the_results": {"notes": ["From another starting structure this defect rearranged the whole cell, so a lower form exists, its energies are upper limits, and its levels may be wrong.", "Charges from +2 to −2 were calculated, in a supercell of 66 atoms whose images lie 11.9 Å apart. There, at one mean-value k-point, away from Γ, VASP relaxed 14 defect structures with PBEsol, and then, with r²SCAN+rVV10, the best at each charge that the defect held. A relaxation stops, often at its first step in the second functional, once it is predicted to gain under 4 meV more in the first or 8 meV in the second, and that gain is counted. One that runs out of steps may have up to 50 meV left. The size correction (after Kumagai and Oba) uses a static permittivity of 7 to 22 by axis. Of three sites it is on the one that is lowest at a charge of 0, by 0.27 and 0.33 eV in PBEsol. Its other charges were started only there, and on another site its levels may differ. Of the nine sites that Se has, only three were calculated.", "Aligned by the mean electrostatic potential, HSE06's valence-band top lies 0.30 eV below r²SCAN+rVV10's, and its conduction-band bottom 0.30 eV above r²SCAN+rVV10's, whose gap is 0.89 eV with the supercell's settings. Unless it is said below, a deep level stays put while those edges move, so its depth changes by that edge's shift.", "A charge between 0 and −2 may be stable too.", "At a charge of 0, its 2 nearest Se (at first 2.66 Å away) move by 0.5 to 0.7 Å inwards, and its 2 nearest Nb (at first 2.69 Å away) move by under 0.05 Å on average. At a charge of +1, with one unpaired electron and 59% of the atoms' spin on two Nb, its 2 nearest Se (at first 2.66 Å away) move about 0.6 Å inwards, and its 2 nearest Nb (at first 2.69 Å away) move about 0.05 Å inwards. At a charge of +2, its 2 nearest Se (at first 2.66 Å away) move about 0.6 Å inwards, and its 2 nearest Nb (at first 2.69 Å away) move about 0.05 Å inwards. At a charge of −2, its 2 nearest Se (at first 2.66 Å away) move by 0.2 to 0.8 Å inwards, and its 2 nearest Nb (at first 2.69 Å away) move about 0.05 Å outwards.", "Where a closed shell's last filled and first empty orbitals lay close in energy and were at least partly localised, our DFT code relaxed it in r²SCAN+rVV10 both without spin and as a triplet. For the charge of +2, where they lay 0.17 eV apart, the triplet lies 0.08 eV higher than the closed shell once the spread carriers have moved with the band edges (0.22 eV lower before). So the spin at +2 is unsure in r²SCAN+rVV10. No state with opposed spins and no net moment was sought.", "For the charge of +2 the higher spin is passed over only for how its spread carriers are counted. With the true, wider gap the defect might hold them otherwise than in r²SCAN+rVV10, and that spin might then be the lower. So the energy at a charge of +2 turns on that, and isn't settled. That leaves the list of stable charges and the level (+2/+1) unsettled.", "At a charge of −1 at least one starting structure didn't settle, or rearranged the whole cell, and is left out.", "This method gives each carrier all of its band edge's move from r²SCAN to HSE06, or none of it, though a carrier may really take a part. Carriers that several atoms near the defect share are given none, which may leave the calculated state too low at a charge of +2 and +1. So the energy at a charge of +2 turns on that, and isn't settled. That leaves the same results unsettled.", "These numbers aren't settled, and are only for information. The charges that came out stable are +2, +1, 0 and −2. With the Fermi level at the valence-band top, the formation energy came out at 0.24 eV at a charge of +2. Counted from the valence-band top, the runs put the level (+2/+1) at 0.02 eV.", "With the Fermi level near enough to the conduction-band bottom its energy may be below zero, and if so it would form until it had pushed the Fermi level back.", "The remark that a lower form exists rests on a run at a charge of −4, beyond the charges that were calculated here. So a further charge may be stable, but that doesn't show a lower form at any of these.", "At one or more charges, the potentials at the distant atoms, on which the correction for the supercell's size is aligned, disagree among themselves. So that correction is unusually uncertain there, and the values that it's likeliest to spoil aren't given.", "The remaining notes are on the crystal's structure and ground state.", "At its size, the gap in r²SCAN+rVV10 is typically 20 to 40% too narrow, by our tests, and can be under half the real one."]}, "run_times": {"this_property": ["Our DFT code, r²SCAN single point, 2 runs (22 atoms): 9 s (3×3×3 k-mesh) and 18 s (80 k-points) on 16 vCPUs (AMD EPYC).", "Our DFT code, r²SCAN single point with band energies, 4 runs (22 atoms): from 10 s (36 k-points, bands at 4 k-points) to 52 s (48 k-points, bands at 151 k-points) on 16 vCPUs (AMD EPYC), summing to 1.9 min.", "Our DFT code, HSE06 single point with band energies (22 atoms, 24 k-points, bands at 3 k-points): 6.0 min on 32 vCPUs (AMD EPYC).", "Our DFT code, r²SCAN DFPT Γ-point phonons, permittivity and Born charges with their ground state (22 atoms, 48 k-points, further k-points of its own for the field's response): 6.9 min on 16 vCPUs (AMD EPYC).", "pydefect, finite-size charge corrections, 17 runs: 2 to 4 s each on 4 vCPUs (AMD EPYC), summing to 48 s.", "Our DFT code, r²SCAN+rVV10 relaxation of a supercell's atoms, to compare its spins, 2 runs (65 atoms, 1 k-point): 2.9 min (3 steps) and 14 min (spin-polarised, 6 steps) on 4 vCPUs (Intel Xeon).", "Its runs, timed or not, include those on the perfect crystal, and any on an element, but not those behind its hull of competing phases."]}}